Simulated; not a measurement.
{"formula": "Sr2InTaO6", "space_group": "C2/m", "property": "relaxed structure and formation energy", "method": {"name": "r²SCAN", "program": "dft", "known_error": "On oxides and halides in our tests, it missed measured formation enthalpies by 0.07 eV per atom and volumes by 1% on average. Its competing phases and elements may have used any of our builds. Put on one zero, their energies agreed within 0.13 meV per atom in nine of ten, but about one magnetic run in fifty ended in another state."}, "notes": ["A learned potential took the relaxation's first steps, and DFT finished it. No distortion of lower symmetry was looked for, except any that an order of spins or orbitals brings, so the crystal may be unstable against one.", "The values with spin–orbit coupling rest on a further run, with no atom moved. All the others leave it out.", "The hull is built from a list of measured and predicted phases of these elements, in the same method. Most of those were relaxed by a learned potential and then loosely by DFT, which in a few left the potential's cell as it was.", "In our tests the cohesive energies of 22 transition metals missed by 0.4 eV per atom on average, and a compound carries its elements' errors in proportion.", "A label such as O1 counts that element's sites, in the structure's order.", "In a wide-gap oxide of Ti, V, Nb, Ta, Mo or W, the gap in r²SCAN is typically 0 to 15% below the measured edge of absorption, by our tests."], "caution": "Some of these results are doubtful; see the notes after them.", "structure": {"cell": {"a": 9.923, "b": 5.746, "c": 5.785, "beta": 125.39}, "sites": [["Sr", "4i", 0.2495, 0, 0.7412], ["In", "2a", 0, 0, 0], ["Ta", "2d", 0, 0.5, 0.5], ["O", "4i", 0.261, 0, 0.1848], ["O", "8j", 0.0415, 0.2585, 0.3029]], "relaxed_in": "r²SCAN", "before_relaxation": {"source": "a calculated one from the Materials Project", "space_group": "C2/m", "cell": {"a": 10.024, "b": 5.809, "c": 5.838, "beta": 125.49}, "sites": [["Sr", "4i", 0.2512, 0, 0.7419], ["In", "2a", 0, 0, 0], ["Ta", "2d", 0, 0.5, 0.5], ["O", "4i", 0.2615, 0, 0.1814], ["O", "8j", 0.0436, 0.2596, 0.3055]]}}, "values": {"formation_energy_eV_per_atom": -2.973, "energy_above_hull_meV_per_atom": 0, "cohesive_energy_eV_per_atom": 6.07, "band_gap_eV": 4.68, "gap_is_direct": true, "least_direct_gap_eV": 4.68, "density_g_per_cm3": 7.0, "volume_Å3_per_atom": 13.44, "magnetic_order": "none", "formation_energy_with_spin_orbit_eV_per_atom": -2.971, "band_gap_with_spin_orbit_eV": 4.66, "least_direct_gap_with_spin_orbit_eV": 4.66, "dimensions_of_bonding": 3, "is_polar": false, "nearest_neighbours_Å": {"Ta–O": 1.98, "In–O": 2.15, "Sr–O": 2.5}, "neighbours": {"Sr": "11 O at 2.50 to 3.16 Å [1 more O at 3.29 Å]", "In": "6 O at 2.15 Å [InO₆ octahedron]", "Ta": "6 O (4 at 1.98 and 2 at 1.99 Å) [TaO₆ octahedron]", "O1": "1 Ta at 1.99 Å, 1 In at 2.15 Å (Ta–O–In 155°) and 3 Sr (1 at 2.50 and 2 at 2.92 Å)", "O2": "1 Ta at 1.98 Å, 1 In at 2.15 Å (Ta–O–In 161°) and 4 Sr (2 at 2.61 to 2.63 and 2 at 3.12 to 3.16 Å)"}, "shortest_distances_of_other_pairs_Å": {"Sr–Ta": 3.48, "Sr–In": 3.5}, "lowest_mixture_of_other_formulas": [{"formula": "Sr5Ta4O15", "space_group": "P-3c1", "share_of_atoms": 0.4, "formation_energy_eV_per_atom": -3.329, "structure_is_from": "the Materials Project"}, {"formula": "SrIn2O4", "space_group": "Pnma", "share_of_atoms": 0.35, "formation_energy_eV_per_atom": -2.242, "structure_is_from": "the Materials Project"}, {"formula": "Sr4Ta2O9", "space_group": "P2_1/c", "share_of_atoms": 0.25, "formation_energy_eV_per_atom": -3.276, "structure_is_from": "Alexandria"}], "energy_above_that_mixture_meV_per_atom": -38}, "measured": ["Measured on Sr2TaInO6 (P21/c): band gap 3.84 eV (powder, diffuse reflectance).", "Measured: volume 13.61 Å³/atom (diffraction)."], "notes_on_the_results": {"notes": ["Through its 11 O, Sr shares faces with 4 Sr, 3 In and 3 Ta, edges with 2 Sr, 1 In and 1 Ta, and corners with 10 Sr. Through its 6 O, In shares faces with 6 Sr, edges with 2 Sr, and corners with 6 Ta. Through its 6 O, Ta shares faces with 6 Sr, edges with 2 Sr, and corners with 6 In.", "The formation energy is relative to fcc Sr (ferromagnetic in r²SCAN, unlike the real metal; the moments lower that metal by about 8 meV per Sr atom), tetragonal In, bcc Ta and O₂ molecules.", "Another structure of this formula, a measured one (COD 1544359) in space group P2_1/c, lies 4 meV per atom below the crystal, which counts as a tie, and has nearly the same volume.", "The relaxed crystal is itself among the listed phases, one from the Materials Project, and the Materials Project or the COD lists a sample in its space group.", "No moments survive from a start with parallel spins.", "The band gap is direct, at the zone-boundary point k = (1, 0, 0). Here k is in the reciprocal axes of the conventional cell."]}, "run_times": {"relaxation_and_ground_state": ["The learned potential PET-MAD, first guess at the structure, which DFT may not use (10 atoms): 12 s on 4 vCPUs (Intel Xeon).", "r²SCAN single point, 3 runs (10 atoms): from 6 s (48 k-points) to 11 s (300 k-points) on 4 vCPUs (AMD EPYC), summing to 26 s.", "r²SCAN relaxation (10 atoms, 4×4×4 k-mesh, 4 steps): 11 s on 4 vCPUs (AMD EPYC).", "r²SCAN single point with band energies, 2 runs (10 atoms, 4×4×4 k-mesh): 9 s (bands at 34 k-points) and 12 s (bands at 134 k-points) on 4 vCPUs (AMD EPYC).", "r²SCAN+SOC single point with band energies (10 atoms, 48 k-points, bands at 10 k-points): 6 s on 16 vCPUs (AMD EPYC).", "Together these used 6.3 vCPU-minutes."]}}